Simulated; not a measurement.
{"formula": "Ca2SiS8O28", "space_group": "P2_1/c", "property": "relaxed structure and formation energy", "method": {"name": "r²SCAN", "program": "dft", "known_error": "On oxides and halides in our tests, it missed measured formation enthalpies by 0.07 eV per atom and volumes by 1% on average. Its competing phases and elements may have used any of our builds. Put on one zero, their energies agreed within 0.13 meV per atom in nine of ten, but about one magnetic run in fifty ended in another state."}, "notes": ["The hull is built from a list of measured and predicted phases of these elements, in the same method. Most of those were relaxed by a learned potential and then loosely by DFT, which in a few left the potential's cell as it was.", "A label such as S1 counts that element's sites, in the structure's order.", "Our list of phases has no other structure of this formula, so none was compared.", "The gap in r²SCAN is typically 20 to 30% too narrow, by our tests."], "structure": {"cell": {"a": 6.843, "b": 12.55, "c": 13.236, "beta": 114.05}, "sites": [["Ca", "4e", 0.3667, 0.1294, 0.6597], ["Si", "2a", 0, 0, 0], ["S", "4e", 0.1382, 0.7195, 0.5968], ["S", "4e", 0.1766, 0.525, 0.8938], ["S", "4e", 0.2584, 0.0902, 0.2254], ["S", "4e", 0.2799, 0.1522, 0.94], ["O", "4e", 0.0495, 0.0452, 0.6579], ["O", "4e", 0.0415, 0.189, 0.8561], ["O", "4e", 0.0633, 0.6903, 0.0268], ["O", "4e", 0.0762, 0.0258, 0.1421], ["O", "4e", 0.142, 0.6221, 0.531], ["O", "4e", 0.1998, 0.0899, 0.3277], ["O", "4e", 0.2358, 0.0606, 1.0021], ["O", "4e", 0.2592, 0.0143, 0.5051], ["O", "4e", 0.2421, 0.1998, 0.1929], ["O", "4e", 0.3071, 0.6019, 0.8695], ["O", "4e", 0.3289, 0.7281, 0.6953], ["O", "4e", 0.3731, 0.1167, 0.8678], ["O", "4e", 0.3798, 0.2376, 0.0146], ["O", "4e", 0.4593, 0.0376, 0.2515]], "relaxed_in": "r²SCAN", "before_relaxation": {"source": "a guess, made by putting other elements into another crystal's structure, and relaxing or resizing it with learned potentials", "space_group": "P2_1/c", "cell": {"a": 7.081, "b": 13.053, "c": 13.498, "beta": 114.3}, "sites": [["Ca", "4e", 0.3599, 0.1315, 0.6554], ["Si", "2a", 0, 0, 0], ["S", "4e", 0.128, 0.7144, 0.5901], ["S", "4e", 0.1824, 0.5278, 0.8944], ["S", "4e", 0.2618, 0.0828, 0.2258], ["S", "4e", 0.2741, 0.1471, 0.9412], ["O", "4e", 0.0362, 0.0505, 0.6546], ["O", "4e", 0.042, 0.1854, 0.8604], ["O", "4e", 0.0449, 0.7028, 0.0166], ["O", "4e", 0.0802, 0.0258, 0.1404], ["O", "4e", 0.1355, 0.6177, 0.5301], ["O", "4e", 0.2005, 0.0813, 0.3254], ["O", "4e", 0.2281, 0.0576, 0.9997], ["O", "4e", 0.2603, 0.0142, 0.5025], ["O", "4e", 0.2595, 0.1892, 0.1992], ["O", "4e", 0.3127, 0.6017, 0.8734], ["O", "4e", 0.315, 0.7275, 0.6849], ["O", "4e", 0.3603, 0.1145, 0.8685], ["O", "4e", 0.3744, 0.2276, 0.0167], ["O", "4e", 0.4521, 0.0271, 0.2515]]}}, "values": {"formation_energy_eV_per_atom": -1.707, "energy_above_hull_meV_per_atom": 0, "cohesive_energy_eV_per_atom": 4.58, "band_gap_eV": 6.03, "gap_is_direct": true, "least_direct_gap_eV": 6.03, "density_g_per_cm3": 2.6, "volume_Å3_per_atom": 13.31, "magnetic_order": "none", "dimensions_of_bonding": 3, "is_polar": false, "nearest_neighbours_Å": {"S–O": 1.42, "Si–O": 1.77, "Ca–O": 2.36}, "neighbours": {"Ca": "9 O at 2.36 to 3.07 Å", "Si": "6 O at 1.77 Å [SiO₆ octahedron]", "S1, S3 and S4": "4 O at 1.42 to 1.63 Å", "S2": "4 O (1 at 1.43, 2 at 1.44 and 1 at 1.73 Å)", "O1, O8, O9, O10, O11, O13 and O14": "1 S at 1.42 to 1.44 Å and 1 Ca at 2.36 to 2.57 Å", "O2 and O6": "2 S at 1.56 to 1.73 Å (121 to 123° apart)", "O3 and O12": "1 S at 1.42 Å and 1 Ca at 2.74 to 3.07 Å", "O4, O5 and O7": "1 S at 1.51 to 1.52 Å and 1 Si at 1.77 Å (S–O–Si 132 to 134°)"}, "lowest_mixture_of_other_formulas": [{"formula": "CaS3O10", "space_group": "P2_1/c", "share_of_atoms": 0.718, "formation_energy_eV_per_atom": -1.71, "structure_is_from": "the Materials Project"}, {"formula": "Si(SO4)2", "space_group": "R-3", "share_of_atoms": 0.282, "formation_energy_eV_per_atom": -1.666, "structure_is_from": "our own calculations"}], "energy_above_that_mixture_meV_per_atom": -9}, "notes_on_the_results": {"notes": ["DFT reaches this structure both by itself and after a learned potential has taken the relaxation's first steps. No distortion of lower symmetry was looked for, except any that an order of spins or orbitals brings, so the crystal may be unstable against one.", "Through its 9 O, Ca shares corners with 9 S. Through its 6 O, Si shares corners with 6 S. Through their 4 O, S1, S3 and S4 each share corners with 2 Ca, 1 Si and 1 S (S–O–S 121 to 123°). Through its 4 O, S2 shares corners with 3 Ca and 1 S (S–O–S 123°).", "The formation energy is relative to fcc Ca, diamond Si, orthorhombic S₈ and O₂ molecules.", "The relaxed crystal is itself among the listed phases, one built by analogy with a form of Sr₂SiS₈O₂₈.", "No moments survive from a start with parallel spins.", "The band gap is direct, at Γ."]}, "run_times": {"relaxation_and_ground_state": ["The learned potential PET-MAD, first guess at the structure, which DFT may not use (78 atoms): 22 s on 4 vCPUs (Intel Xeon).", "r²SCAN single point, 3 runs (78 atoms): from 16 s (12 k-points, spin-polarised) to 28 s (45 k-points) on 16 vCPUs, summing to 67 s.", "r²SCAN relaxation, 2 runs (78 atoms): 33 s (6 k-points, 8 steps) and 50 s (12 k-points, 9 steps) on 16 vCPUs (Intel Xeon).", "r²SCAN single point with band energies, 2 runs (78 atoms, 12 k-points): 17 s (bands at 11 k-points) and 72 s (bands at 54 k-points) on 16 vCPUs (AMD EPYC).", "Together these used 65 vCPU-minutes."]}}